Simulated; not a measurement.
{"formula": "Fe6CoPt5", "space_group": "Immm", "property": "Bader charges", "method": {"name": "r²SCAN, with Bader's analysis of the density", "program": "our DFT code", "known_error": "In our tests on over 100 crystals, our DFT code's and VASP's mean charges of an element differed by 0.01 e in the median, and by about 0.3 e at most, in perchlorates, where our DFT code's match a calculation with all the electrons."}, "notes": ["Sites are numbered by element in the order of the structure's list, and are given only where an element's atoms differ by 0.05 e or more.", "A Bader charge is not an oxidation state: in a salt it's usually smaller, and in an alloy it also counts how the atoms share the space.", "Our own script averages the atoms' charges, and gives any maximum of the density on a bond between two like atoms of a non-metal or metalloid to those atoms.", "Electrons between the atoms, as in an electride, count as an atom's unless the density has a maximum there.", "The values leave out spin–orbit coupling.", "The remaining notes are on the crystal's structure and ground state.", "r²SCAN puts the magnetic metals Cr, Fe and Co too low in energy beside many of their compounds, so one that has been made can seem unstable, most of all where that element is among its competing phases.", "r²SCAN can give a metal moments that are too large, or that the real one lacks, and can choose the wrong order."], "values": {"mean_charges_e": {"Fe": 0.71, "Co": 0.05, "Pt": -0.86}, "charges_of_unlike_sites_e": {"Fe1": 0.66, "Fe2": 0.74, "Pt1": -0.77, "Pt2": -1.0, "Pt3": -0.78}, "mean_basin_volumes_Å3": {"Fe": 10.2, "Co": 11.7, "Pt": 18.0}}, "structure": {"cell": {"a": 3.897, "b": 7.197, "c": 11.609}, "sites": [["Fe", "4g", 0, 0.2389, 0], ["Fe", "8l", 0, 0.2579, 0.3398], ["Co", "2b", 0, 0.5, 0.5], ["Pt", "2c", 0.5, 0.5, 0], ["Pt", "4i", 0, 0, 0.1685], ["Pt", "4j", 0.5, 0, 0.3348]], "relaxed_in": "r²SCAN", "starting_structure": "a calculated one from the Alexandria database"}, "ground_state": {"method": "r²SCAN", "program": "our DFT code", "energy_above_hull_meV_per_atom": 41, "magnetic_order": "ferromagnetic"}, "run_times": {"this_property": ["Our DFT code, r²SCAN single point with Bader charges (12 atoms, 540 k-points, spin-polarised): 50 s on 16 vCPUs (AMD EPYC)."]}}